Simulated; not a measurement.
{"formula": "Zn2SnO4", "space_group": "P4_122", "property": "a dopant's or impurity's charge states, levels and formation energy", "of": {"defect": "interstitial Cl"}, "series": ["Guests between the atoms in Zn2SnO4 (P4_122)", "Cl between the atoms in different crystals"], "results": {"r²SCAN": {"method": {"name": "r²SCAN supercell at one k-point, searched from several starting structures in PBEsol, corrected for its size, and set against HSE06's band edges, with the energies of the states that are stable or nearly so from a larger supercell of 280 atoms", "program": "VASP 6.6.1 for the supercells and the alignment of the band edges, and our DFT code for the host's permittivities, gap in HSE06 and competing phases, with our own scripts for the search, the relaxations and the size correction", "known_error": "As it's run here, against 10 measured levels of interstitials (all in Si or Ge), this method was 0.08 eV off on average, or 7% of the gap (18% at worst), where guessing mid-gap is 27% off. Any that it didn't find in the gap (2) count as at its edge. That passed our mark. The tests of the method as it's run here weren't blind: the calculation, and our rules for which values count, were refined after results on those cases had been seen, though nothing was fitted to them. Formation energies were checked only for 8 interstitial 3d metals in Si, and were 0.43 eV (16%) from measured ones on average, and mostly too low.", "formation_energies": "They are VASP's, all lowered by 0.11 eV, which is our DFT code's difference from it on single points at a charge of +1, each with its own elements. That is because VASP's PAW files here are lighter."}, "values": {"host_band_gap_in_HSE06_eV": 3.27, "stable_charges": [1, -1], "transition_levels": [{"charges": "+1/-1", "above_valence_band_eV": 2.72, "below_conduction_band_eV": 0.55}], "formation_energy_with_fermi_level_at_valence_band_top_eV": {"+3": 2.78, "+2": 2.96, "+1": 2.54, "0": 5.64, "-1": 7.98}, "formation_energy_with_fermi_level_in_mid_gap_eV": 4.17, "growth_for_these_energies": {"favours_the_defect": "most", "chemical_potentials_from_elements_at_0_K_eV": {"Cl": -1.2}, "in_equilibrium_with": ["Cl₂ gas at 1000 K and 1 bar"]}, "capture_of_a_carrier": {"charge_before": -1, "captures": "hole", "zero_phonon_line_eV": 2.35, "relaxation_energy_eV": null, "mean_phonon_energy_meV": null, "huang_rhys_factor": null, "classical_barrier_to_nonradiative_capture_eV": null, "emission_peak_if_radiative_eV": null, "emission_width_at_300_K_eV": null}}, "bader_charges": {"method": "Bader's partition of r²SCAN's density in our DFT code, on VASP's structures and spins, in units of e. They are usually much smaller than formal charges.", "by_the_cell's_charge": {"+1": {"guest": 0.18, "nearest_neighbours": [{"element": "O", "count": 2, "mean_charge": -1.11, "in_the_perfect_crystal": -1.3}]}, "−1": {"guest": -0.69, "nearest_neighbours": [{"element": "Zn", "count": 2, "mean_charge": 1.3, "in_the_perfect_crystal": 1.35}, {"element": "Sn", "count": 2, "mean_charge": 2.51, "in_the_perfect_crystal": 2.53}, {"element": "O", "count": 3, "mean_charge": -1.27, "in_the_perfect_crystal": -1.31}]}}}, "second_code": {"method": "Our DFT code repeated the stable states in r²SCAN as single points on VASP's structures and spins, with its own PAW files and its own energies of the elements. It then searched each for a lower electronic state, with the spin free and the atoms held. The structures, the band edges, any change in a larger supercell and any hydrogen-like estimate are taken from the first calculation, so those aren't checked.", "levels_above_valence_band": {"(+1/−1)": {"VASP_eV": 2.72, "dft_eV": 2.73, "difference_as_percent_of_the_gap": 0.2}}, "formation_energy_from_the_elements_in_mid_gap": {"VASP_eV": 3.08, "dft_eV": 2.97, "difference_as_percent": -3.6}, "search_by_charge": {"+1": "It found no state more than 0.05 eV lower.", "−1": "It found no state more than 0.05 eV lower."}}}, "HSE06": {"method": {"name": "HSE06 supercell at one k-point, with the atoms relaxed from where r²SCAN left them after a search in PBEsol, and corrected for its size, with r²SCAN's changes of energy in a larger supercell of 280 atoms", "program": "Our DFT code, after the semilocal runs in VASP 6.6.1, with our own scripts for the search, the relaxations and the size correction", "known_error": "As it's run here, against 9 measured levels of interstitials (all in Si or Ge), this method was 0.13 eV off on average, or 12% of the gap (28% at worst), where guessing mid-gap is 26% off. Any that it didn't find in the gap (2) count as at its edge. That missed our pass mark, since it lacked over a fifth of the levels. It gave no value for 1 more. The tests of the method as it's run here weren't blind: the calculation, and our rules for which values count, were refined after results on those cases had been seen, though nothing was fitted to them."}, "values": {"host_band_gap_eV": 3.31, "stable_charges": [1, -1], "further_charges_may_be_stable": true, "transition_levels": [{"charges": "+1/-1", "above_valence_band_eV": 2.8}]}}, "DD-RSH-CAM": {"method": {"name": "DD-RSH-CAM supercell at one k-point, with the atoms relaxed from where r²SCAN left them after a search in PBEsol, and corrected for its size, with r²SCAN's changes of energy in a larger supercell of 280 atoms", "program": "Our DFT code, after the semilocal runs in VASP 6.6.1, with our own scripts for the search, the relaxations and the size correction", "known_error": "As it's run here, against 9 measured levels of interstitials (all in Si or Ge), this method was 0.23 eV off on average, or 20% of the gap (54% at worst), and mostly too high, where guessing mid-gap is 26% off. Any that it didn't find in the gap (2) count as at its edge. That missed our pass mark, since it lacked over a fifth of the levels. It gave no value for 1 more. The tests of the method as it's run here weren't blind: the calculation, and our rules for which values count, were refined after results on those cases had been seen, though nothing was fitted to them."}, "values": {"host_band_gap_eV": 4.78, "stable_charges": [3, 1, -1], "further_charges_may_be_stable": true, "transition_levels": [{"charges": "+3/+1", "below_conduction_band_eV": 3.86}, {"charges": "+1/-1", "above_valence_band_eV": 3.94, "below_conduction_band_eV": 0.83}]}}}, "formation_energy_from_the_elements_in_mid_gap": {"about": "The guest comes from its element at 0 K, and any atom that it replaces returns to its own, so no compound limits their chemical potentials. The Fermi level is in the middle of HSE06's gap, and each method has its own lowest charge there. The elements have r²SCAN's structures and magnetic orders in each method, but for weak moments and moves worth under 0.05 eV, and any change that r²SCAN found in a larger supercell is added in each. Unless it's noted otherwise, the r²SCAN and rev-vdW-DF2 values are VASP's, shifted by our DFT code's difference from it on single points in r²SCAN. The HSE06 value comes from the same code and supercells as its levels, with no dispersion forces. The rev-vdW-DF2 value comes from single points in VASP on r²SCAN's structures and spins, at each charge within 0.5 eV of the lowest in r²SCAN. HSE06's and rev-vdW-DF2's formation energies haven't been checked against measurements.", "r²SCAN": {"program": "VASP, shifted towards our DFT code", "charge": 1, "energy_eV": 2.97}, "HSE06": {"program": "our DFT code", "charge": 1, "energy_eV": 3.23, "by_charge_with_fermi_level_at_valence_band_top_eV": {"+1": 1.58, "−1": 7.19}}, "rev-vdW-DF2": {"program": "VASP, shifted towards our DFT code", "charge": 1, "energy_eV": 2.89}, "agreement": {"on_the_sign": "they agree", "spread_eV": 0.34, "spread_as_percent_of_the_mean_size": 11}}, "explaining_quantities": {"about": "These are for the first supercell, and the charges that came out stable, except those whose energy is only an estimate. Each functional relaxes from the last one's structure, and stops once it's predicted to gain under 8 meV more (16 in r²SCAN, after its first step), so distances may be a few hundredths of an Å off its own minimum, or still the last one's. One k-point can split bonds that should be equal, by as much as 6% for a soft centre in a narrow gap, and so a splitting of that size doesn't show a real distortion. A guest's move off its site may be false too. Orbitals are Kohn–Sham ones at the supercell's one k-point, which misses the band edges, and count from that functional's own valence-band top with no correction for the cell's charge, so they aren't transition levels. The nearest atoms needn't all be bonded.", "host_band_edges_on_r²SCAN's_structure_with_the_mean_potentials_aligned": {"r²SCAN": {"valence_band_top_eV": 0.0, "conduction_band_bottom_eV": 2.01}, "HSE06": {"valence_band_top_eV": -0.96, "conduction_band_bottom_eV": 2.31}}, "host_static_permittivity_in_r²SCAN_principal_values": [10.9, 10.9, 10.9], "r²SCAN": {"moments_and_shares": "within VASP's atomic spheres", "by_charge": {"+1": {"nearest_atoms_Å": {"O": [1.71, 2.08], "Zn": [2.32, 2.69]}, "largest_move_of_a_host_atom_Å": 1.31, "the_cell's_moment_μB": 0, "highest_filled_orbital": {"eV": -0.02, "percent_on_the_guest": 5}, "lowest_empty_orbital": {"eV": 2.76, "percent_on_the_guest": 1}}, "-1": {"nearest_atoms_Å": {"Zn": [2.23, 2.55], "O": [2.5, 2.53, 2.7, 2.73], "Sn": [2.59, 2.78]}, "largest_move_of_a_host_atom_Å": 1.24, "the_cell's_moment_μB": 0, "highest_filled_orbital": {"percent_on_the_guest": 21}, "lowest_empty_orbital": {"eV": 2.78, "percent_on_the_guest": 1}}}}, "HSE06": {"moments_and_shares": "Hirshfeld's and Voronoi's, in our DFT code", "by_charge": {"+2": {"is_settled": false, "nearest_atoms_Å": {"O": [1.61, 1.99, 2.77], "Zn": [2.38]}, "largest_move_of_a_host_atom_Å": 1.43, "the_cell's_moment_μB": 1, "moment_on_the_guest_μB": 0.36, "highest_filled_orbital": {"eV": -0.04, "percent_on_the_guest": 0}, "lowest_empty_orbital": {"eV": 1.02}}, "+1": {"nearest_atoms_Å": {"O": [1.67, 2.12], "Zn": [2.32, 2.69]}, "largest_move_of_a_host_atom_Å": 1.28, "the_cell's_moment_μB": 0, "highest_filled_orbital": {"eV": 0.1, "percent_on_the_guest": 28}, "lowest_empty_orbital": {"eV": 4.07, "percent_on_the_guest": 0}}, "-1": {"nearest_atoms_Å": {"Zn": [2.24, 2.54], "O": [2.49, 2.52, 2.69, 2.74], "Sn": [2.57, 2.79]}, "largest_move_of_a_host_atom_Å": 1.24, "the_cell's_moment_μB": 0, "highest_filled_orbital": {"eV": 1.14, "percent_on_the_guest": 26}, "lowest_empty_orbital": {"eV": 4.08, "percent_on_the_guest": 1}}}}, "DD-RSH-CAM": {"moments_and_shares": "Hirshfeld's and Voronoi's, in our DFT code", "by_charge": {"+3": {"nearest_atoms_Å": {"O": [1.54, 1.58, 2.53], "Zn": [2.5]}, "largest_move_of_a_host_atom_Å": 1.48, "the_cell's_moment_μB": 0, "highest_filled_orbital": {"eV": 0.11, "percent_on_the_guest": 22}, "lowest_empty_orbital": {"eV": 5.32, "percent_on_the_guest": 4}}, "+1": {"nearest_atoms_Å": {"O": [1.64, 2.16], "Zn": [2.33, 2.68]}, "largest_move_of_a_host_atom_Å": 1.28, "the_cell's_moment_μB": 0, "highest_filled_orbital": {"eV": 0.28, "percent_on_the_guest": 34}, "lowest_empty_orbital": {"eV": 5.57, "percent_on_the_guest": 0}}, "-1": {"nearest_atoms_Å": {"Zn": [2.24, 2.52], "O": [2.47, 2.53, 2.69, 2.75], "Sn": [2.57]}, "largest_move_of_a_host_atom_Å": 1.24, "the_cell's_moment_μB": 0, "highest_filled_orbital": {"percent_on_the_guest": 30}, "lowest_empty_orbital": {"eV": 5.57, "percent_on_the_guest": 1}}}}}, "structure": {"host": {"relaxed_in": "r²SCAN", "relaxed_by": "our DFT code", "cell": {"a": 6.133, "c": 8.615}, "sites": [["Zn", "4a", 0, 0.225, 0], ["Zn", "4c", 0.2538, 0.2538, 0.375], ["Sn", "4b", 0.5, 0.2339, 0], ["O", "8d", 0.0103, 0.2554, 0.7561], ["O", "8d", 0.2574, 0.4776, 0.9901]], "starting_structure": "a calculated one from the Alexandria database"}, "defect_in_r²SCAN": {"supercell_vectors_Å": [[6.133, 6.133, -8.615], [6.133, -6.133, -8.615], [-6.133, 6.133, -8.615]], "the_16_nearest_atoms_from_the_guest_by_charge_Å": {"+1": [["O", 0.97, 0.66, 1.25], ["O", -1.08, -0.93, -1.52], ["Zn", -2.01, 0.78, -0.85], ["Zn", 2.3, -1.01, 0.97], ["O", 0.82, -2.51, 0.83], ["Zn", 0.75, -2.36, -1.28], ["O", 2.31, -1.01, -1.2], ["O", -0.96, 2.36, -1.43], ["O", -2.7, 0.66, 0.97], ["Zn", -0.85, -2.47, 1.91], ["Zn", 2.21, 0.62, -2.32], ["Sn", 2.24, 2.22, 0.94], ["Zn", 0.75, 0.37, 3.2], ["O", -0.88, -0.87, 3.08], ["O", 2.28, 2.26, -1.13], ["O", 0.6, 0.68, -3.48]], "-1": [["Zn", 1.46, 0.6, 1.57], ["O", 0.33, 0.98, -2.27], ["O", -1.44, -1.66, 1.25], ["Zn", 0.36, -1.0, -2.32], ["Sn", -1.15, 1.97, -1.22], ["O", 2.04, -1.26, 1.23], ["O", -1.14, 2.34, 0.84], ["Sn", 0.43, -2.56, 0.99], ["Zn", -2.74, -1.03, -0.08], ["O", 0.33, -2.7, -1.1], ["Zn", 1.85, 1.9, -1.3], ["O", -2.69, 0.6, -1.2], ["O", 2.0, 2.27, 0.9], ["O", 0.34, 0.43, 3.18], ["Sn", -1.21, -0.91, 3.11], ["Zn", 3.51, -1.05, -0.08]]}}}, "notes": {"on all the methods": ["Charges from +3 to −1 were calculated, in a supercell of 112 atoms whose images lie 12.2 Å apart. There, at one mean-value k-point, away from Γ, VASP relaxed 108 defect structures with PBEsol, and then, with r²SCAN, the best at each charge that the defect held. A relaxation stops, often at its first step in the second functional, once it is predicted to gain under 4 meV more in the first or 8 meV in the second (16 after its first step), and that gain is counted. One that runs out of steps may have up to 50 meV left. The size correction (after Kumagai and Oba) uses a static permittivity of 10.9. Of the structures in PBEsol, 60 began from random places, at charges of +3, +2, +1, 0 and −1, and 30 of these came to no usable end. Where PBEsol left other forms near the best there, the lowest few were relaxed in r²SCAN too. Last, nine in PBEsol began from the best structure of a nearby charge. That stage, with its finds carried to nearby charges, lowered the first supercell's own state by 0.10 eV at +2.", "Only its likeliest places and some random ones were calculated, so a lower one may have been missed.", "A guest that takes a host atom's site, and leaves that atom between the others, can count as this defect too, but the search often misses such forms. The values aren't compared with those of the two as separate defects, which may cost less.", "Only the nearest neighbours are listed, so longer bonds may be left out.", "Every value leaves out spin–orbit coupling, which in r²SCAN hardly changes the host's gap.", "The host was relaxed with its symmetry kept. On a coarser k-mesh that both codes took, VASP's gap with the supercell's PAW files differs from our DFT code's in HSE06 by −0.052 eV (−1.6%), and in DD-RSH-CAM by −0.070 eV (−1.5%). The conduction-band bottom is set by our DFT code's gap, so depths below it from VASP's cells would change by as much against VASP's own.", "DD-RSH-CAM's share of exact exchange comes from the electronic permittivity in r²SCAN, and wasn't made self-consistent. Fitted to the screening in the random-phase approximation on r²SCAN's bands, its inverse range is 1.46 Å⁻¹.", "The search can still miss a lower structure. In 91 settled defects of a random sample, twelve further random starting structures at each charge that they held lowered the least energy at some Fermi level by over 0.1 eV in 11, in r²SCAN's first supercell. The median of those falls was 0.4 eV (17% of the gap), and the largest 1.9 eV. Counting unstable charges too, 27 of 424 states fell by over 0.1 eV. This record's values include no such further random structures.", "At a charge of +2, the stage with random starts replaced the search's earlier state, for a gain of under 0.5 eV. That earlier state didn't go on to any larger supercell or hybrid, where it could be the lower. ", "To scale any error here, 0.1 eV is 3.1% of this crystal's gap in HSE06. The tests and other runs of ours that the methods' notes cite mostly used earlier builds of the programs."], "on r²SCAN": ["Aligned by the mean electrostatic potential, HSE06's valence-band top lies 0.96 eV below r²SCAN's, and its conduction-band bottom 0.30 eV above r²SCAN's, whose gap is 2.01 eV with the supercell's settings. Unless it is said below, a deep level stays put while those edges move, so its depth changes by that edge's shift.", "With r²SCAN, VASP also relaxed the states that are stable or nearly so in a larger supercell, of 280 atoms whose images lie 16.2 Å apart, and corrected them likewise. That changed their energies by +0.10 eV at +3, −0.01 eV at +1, −0.21 eV at 0 and −0.33 eV at −1. The results include those changes, while the structures and the relaxation that follows a capture are the first cell's. Any other charge takes the change of the nearest one that was repeated. Counting from the valence-band top, the first cell alone gave (+1/−1) at 2.88 eV. A still larger cell might move (+1/−1) by up to as much again, either way.", "The level (+1/−1) takes more than one electron at once (negative U), and there the charge 0 lies 0.38 eV higher.", "At a charge of −1, it has 2 Zn at 2.23 to 2.55 Å, 3 O at 2.50 to 2.70 Å and 2 Sn at 2.59 to 2.78 Å, and one O atom has moved 1.2 Å away from it. At a charge of +1, it has 2 O at 1.71 to 2.08 Å, and one Zn atom has moved 1.3 Å away from it.", "At a charge of +3 it or the atoms near it can rearrange, but the best such structure that was found misses being stable by 0.24 eV where it comes nearest: it has 2 O at 1.59 to 1.66 Å, and one Zn atom has moved 1.5 Å away from it.", "From its element at 0 K, whatever else that would form, it costs 1.20 eV less.", "At a charge of −1 the defect can capture a hole from the valence-band top, which frees 2.35 eV. The atoms then move, by 5.7 amu^½ Å in mass-weighted distance. Any error in HSE06's gap passes into these energies. This capture is at the level (0/−1), 2.35 eV above the valence-band top and 0.92 eV below the conduction-band bottom. That isn't among the levels above, since the state at a charge of 0 misses being stable by 0.38 eV where it comes nearest. In that state, with one unpaired electron and 73% of the atoms' spin on one O and one Cl, it has 2 O at 2.20 to 2.33 Å, 3 Zn at 2.26 to 2.66 Å and 1 Sn at 2.62 Å, and one O atom has moved 1.0 Å away from it. With the atoms held, the captured hole's level lies near its band as the supercell's own run has that, which needn't be at the edge from which these energies count. So it may be mixed with that band's states, which would weaken the forces, and the relaxation energy, the phonons' energy, the Huang–Rhys factor, the barrier and any emission aren't settled. The hole is taken from its band's edge, though by this method it first traps itself in this crystal, by 0.42 eV, which would lower the zero-phonon line by as much. In our tests of an earlier version of this method in GaN, emission peaks were 0.15 to 0.9 eV too low, or 4 to 26% of its gap.", "Cl₂ is taken as no richer than at 1000 K and 1 bar, and all else is at 0 K.", "At a charge of +2, where it isn't stable, the last carriers may be the band's own, which only so small a cell holds near the defect. The size correction reaches 1.7 eV in the first supercell, so the energy at a charge of +3 is less sure. HSE06 often makes so wide a gap too narrow, by a few tenths of an eV or, in the widest, by over 2 eV, so levels may lie further from one edge or both than is given, and one just inside the true gap may be missed. The edges' error also passes into the formation energies of charged states, and of those with a shallow or localised carrier.", "The chemical potentials rest on energies at 0 K in r²SCAN, by our DFT code, of the elements, the host and any competing phases, each relaxed within its symmetry and searched for lower magnetic states in small cells. Those phases were picked from lists of known and predicted crystals by earlier calculations and learned potentials' estimates, so one may have been missed. Unmeasured cells that seem to be only the host with a little of the guest weren't counted."], "on HSE06": ["Our DFT code then relaxed the perfect cell and five of the defect's structures in HSE06, on the same lattice. The perfect cell's atoms moved by up to 0.02 Å, which gained 0.13 eV, and the defect's structures were given the same moves beforehand. The valence-band top and the gap of 3.31 eV are HSE06's by our DFT code for the crystal's own cell, whose atoms were relaxed likewise, but on a k-mesh and with its symmetry kept. That widened the gap by 0.04 eV.", "A charge of +2 isn't counted, since its last carriers may belong to the host, and stay near the defect only in so small a cell. But it may be a real state of the defect.", "At each structure's end our DFT code searched for a lower electronic state, with the net spin free. The atoms were held in that search, so it can miss a state that is lower only once they have moved. For the states that count it found none more than 0.03 eV lower.", "With r²SCAN, VASP also relaxed the states that are stable or nearly so in a larger supercell, of 280 atoms whose images lie 16.2 Å apart, and corrected them likewise. That changed their energies by +0.10 eV at +3, −0.01 eV at +1, −0.21 eV at 0 and −0.33 eV at −1. HSE06 wasn't run in that cell, and its energies at those charges are given the same changes. A still larger cell might move a level by up to as much again, either way. Any other charge takes the change of the nearest one that was repeated.", "As the Fermi level rises through the gap, the defect's charge seems to go from +2 to +1, then −1. (+2/+1) isn't settled, and came out 0.01 eV above the valence-band top and 3.30 eV below the conduction-band bottom. (+1/−1) lies 2.80 eV above the valence-band top and 0.51 eV below the conduction-band bottom. It takes more than one electron at once (negative U), and there the charge 0 lies 0.47 eV higher.", "Counting from the valence-band top, the study from r²SCAN's energies, in HSE06's gap of 3.27 eV on r²SCAN's structure, has (+1/−1) at 2.72 eV.", "At a charge of −1, it has 2 Zn at 2.24 to 2.54 Å, 3 O at 2.49 to 2.69 Å and 2 Sn at 2.57 to 2.79 Å, and one O atom has moved 1.2 Å away from it. At a charge of +1, it has 1 O at 1.67 Å, and one Zn atom has moved 1.3 Å away from it. At a charge of +2, with one unpaired electron and 74% of the atoms' spin on one Cl and two O, it has 1 O at 1.61 Å, and one Zn atom has moved 1.4 Å away from it.", "At a charge of +3 it can rearrange, but the best such structure that was found misses being stable by 0.14 eV where it comes nearest: it has 2 O at 1.56 to 1.61 Å, and one Zn atom has moved 1.5 Å away from it.", "The defect's own relaxation in HSE06 gained 0.08 eV at +3, 0.28 eV at +2, 0.06 eV at +1, 0.06 eV at 0 and 0.04 eV at −1.", "The following capture's numbers are only for information, and aren't settled, since one of its two states isn't counted as stable. At a charge of −1 the defect can capture a hole from the valence-band top, which frees 2.33 eV. Of that relaxation, 0.27 eV is the correction for the cell's size, mostly for the ions' polarisation beyond it. The motion and its forces are only those within the cell. By the forces that set off that motion, the phonons' mean energy is 39 meV, and so the Huang–Rhys factor is 36. That makes the band 0.56 eV wide at half its height in the cold, and 0.69 eV at 300 K. The two states' parabolas cross 0.15 eV up, which is the classical barrier to capture without light. Any error in HSE06's gap passes into these energies. This capture is at the level (0/−1), 2.33 eV above the valence-band top and 0.98 eV below the conduction-band bottom. That isn't among the levels above, since the state at a charge of 0 misses being stable by 0.47 eV where it comes nearest. In that state, with one unpaired electron and 81% of the atoms' spin on one O and one Cl, it has 2 O at 2.16 to 2.38 Å, 2 Zn at 2.26 to 2.40 Å and 1 Sn at 2.62 Å, and one O atom has moved 1.0 Å away from it.", "That near the valence-band top, and at so high a charge, (+2/+1) may not lie in the gap at all, given the error of the correction for the cell's size.", "HSE06 often makes so wide a gap too narrow, by a few tenths of an eV or, in the widest, by over 2 eV, so levels may lie further from one edge or both than is given, and one just inside the true gap may be missed."], "on DD-RSH-CAM": ["Our DFT code then relaxed the perfect cell and five of the defect's structures in DD-RSH-CAM, on the same lattice. The perfect cell's atoms moved by up to 0.04 Å, which gained 0.55 eV, and the defect's structures were given the same moves beforehand. The valence-band top and the gap of 4.78 eV are DD-RSH-CAM's by our DFT code for the crystal's own cell, whose atoms were relaxed likewise, but on a k-mesh and with its symmetry kept. That widened the gap by 0.08 eV. DD-RSH-CAM's share of exact exchange falls from 100% at short range to 24% at long range, which is the inverse of the crystal's electronic permittivity, and is half way between at 0.3 Å.", "At each structure's end our DFT code searched for a lower electronic state, with the net spin free. The atoms were held in that search, so it can miss a state that is lower only once they have moved. For the states that count it found none more than 0.03 eV lower.", "With r²SCAN, VASP also relaxed the states that are stable or nearly so in a larger supercell, of 280 atoms whose images lie 16.2 Å apart, and corrected them likewise. That changed their energies by +0.10 eV at +3, −0.01 eV at +1, −0.21 eV at 0 and −0.33 eV at −1. DD-RSH-CAM wasn't run in that cell, and its energies at those charges are given the same changes. A still larger cell might move a level by up to as much again, either way. Any other charge takes the change of the nearest one that was repeated.", "As the Fermi level rises through the gap, the defect's charge goes from +3 to +1, then −1. (+3/+1) lies 0.92 eV above the valence-band top and 3.86 eV below the conduction-band bottom. It takes more than one electron at once, but there the charge +2 lies 0.07 eV higher, so near that a negative U isn't shown. (+1/−1) lies 3.94 eV above the valence-band top and 0.83 eV below the conduction-band bottom. It takes more than one electron at once (negative U), and there the charge 0 lies 0.39 eV higher.", "Counting from the valence-band top, the study from r²SCAN's energies, in HSE06's gap of 3.3 eV, has (+1/−1) at 2.72 eV. That puts (+1/−1) 0.55 eV below HSE06's conduction-band bottom.", "At a charge of −1, it has 2 Zn at 2.24 to 2.52 Å, 3 O at 2.47 to 2.69 Å and 2 Sn at 2.57 to 2.82 Å, and one O atom has moved 1.2 Å away from it. At a charge of +1, it has 1 O at 1.64 Å, and one Zn atom has moved 1.3 Å away from it. At a charge of +3, it has 2 O at 1.54 to 1.58 Å, and one Zn atom has moved 1.5 Å away from it.", "The defect's own relaxation in DD-RSH-CAM gained 0.22 eV at +3, 0.61 eV at +2, 0.14 eV at +1, 0.15 eV at 0 and 0.09 eV at −1.", "The following capture's numbers are only for information, and aren't settled, since one of its two states isn't counted as stable. At a charge of −1 the defect can capture a hole from the valence-band top, which frees 3.55 eV. The atoms then move, by 6.1 amu^½ Å in mass-weighted distance, and give 1.70 eV to phonons, so the emission peaks at 1.85 eV. Of that relaxation, 0.29 eV is the correction for the cell's size, mostly for the ions' polarisation beyond it. The motion and its forces are only those within the cell. By the forces that set off that motion, the phonons' mean energy is 44 meV, and so the Huang–Rhys factor is 38. That makes the band 0.64 eV wide at half its height in the cold, and 0.77 eV at 300 K. The two states' parabolas cross 0.51 eV up, which is the classical barrier to capture without light. Any error in DD-RSH-CAM's gap passes into these energies. This capture is at the level (0/−1), 3.55 eV above the valence-band top and 1.23 eV below the conduction-band bottom. That isn't among the levels above, since the state at a charge of 0 misses being stable by 0.39 eV where it comes nearest. In that state, with one unpaired electron and 65% of the atoms' spin on one O, it has 2 O at 2.16 to 2.43 Å, 2 Zn at 2.28 to 2.38 Å and 1 Sn at 2.59 Å, and one O atom has moved 1.0 Å away from it.", "The search stops at a charge of +3, though the defect may have more electrons to lose. So a level may be missing where the Fermi level is low.", "In the study in r²SCAN, the last hole at a charge of +3 is bound hardly more deeply, if at all, than one that traps itself in the perfect crystal, which gains 0.42 eV with its self-interaction avoided. So it may belong or pass to the host, and that charge may not be stable. In our tests on oxides of Zn, Cd or main-group metals, DD-RSH-CAM's gap was usually wider than the measured one, in nine of them by 0.7 eV on average. So this gap may be too wide, and levels may lie nearer one edge or both than is given."]}, "run_times": ["HSE06 single point, with a search for lower states, in our DFT code (112 atoms): 18 s on one H100.", "HSE06 relaxation, with a search for lower states, in our DFT code (112 atoms): 21 s on one H200.", "HSE06 band edges of the host in our DFT code (28 atoms): 30 s on 16 vCPUs (AMD EPYC).", "HSE06 relaxation of the host's own cell in our DFT code (28 atoms): 87 s on 8 vCPUs (AMD EPYC).", "HSE06 band edges of the host in our DFT code (28 atoms): 61 s on 8 vCPUs (AMD EPYC).", "HSE06 relaxation, with a search for lower states, in our DFT code, 6 runs (113 atoms): 691 to 2,187 s each on 16 vCPUs (Intel Xeon).", "DD-RSH-CAM single point, with a search for lower states, in our DFT code, 2 runs (112 to 113 atoms): 419 to 920 s each on 16 vCPUs (AMD EPYC).", "DD-RSH-CAM relaxation, with a search for lower states, in our DFT code, 7 runs (112 to 113 atoms): 544 to 9,669 s each on 16 vCPUs (AMD EPYC, Intel Xeon).", "DD-RSH-CAM band edges of the host in our DFT code (28 atoms): 41 s on 16 vCPUs (AMD EPYC).", "DD-RSH-CAM relaxation of the host's own cell in our DFT code (28 atoms): 169 s on 8 vCPUs (Intel Xeon).", "DD-RSH-CAM band edges of the host in our DFT code (28 atoms): 123 s on 8 vCPUs (AMD EPYC).", "HSE06 single point, with a search for lower states, in our DFT code (113 atoms): 563 s on 16 vCPUs (AMD EPYC).", "HSE06 single point of a reference in our DFT code (2 atoms): 6 s on 8 vCPUs (AMD EPYC).", "r²SCAN single point, with a search for lower states, in our DFT code, 3 runs (112 to 113 atoms): 40 to 116 s each on 16 vCPUs (AMD EPYC, Intel Xeon).", "r²SCAN single point of a reference in our DFT code (2 atoms): 4 s on 8 vCPUs (AMD EPYC)."]}